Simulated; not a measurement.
{"formula": "TiOCl", "space_group": "Pmmn", "property": "relaxed structure and ground state", "method": {"name": "MS2", "program": "VASP 6.6.1", "in_general": "The crystal is relaxed with density functional theory in VASP, a plane-wave PAW code, using MS2, a meta-GGA functional, with spin. DFT starts from a learned potential's guess (PET-MAD or PET-OMat) where that lies near the starting structure, and from the starting structure too where the guess goes far. A few collinear magnetic orders are tried wherever a moment survives, and the relaxation keeps the starting symmetry unless such an order lowers it. All this is at 0 K, for perfectly ordered crystals, without zero-point energy, spin–orbit coupling, a Hubbard U or long-range dispersion forces. VASP gives the energies, forces and stresses, and our own optimiser moves the atoms and the cell, with the stress corrected for the finite cutoff. In our tests, runs on one structure settled in states up to 0.17 eV per atom apart, and volumes were up to 8% too small."}, "values": {"volume_Å3_per_atom": 18.12, "density_g_per_cm3": 3.03, "formation_energy_eV_per_atom": -2.517, "band_gap_eV": 0.75, "least_direct_gap_eV": 0.86, "magnetic_order": "antiferromagnetic", "net_spin_moment_μB_per_formula_unit": 0.0, "largest_atomic_spin_moment_μB": 0.66}, "structure": {"origin_choice": 2, "cell": {"a": 3.393, "b": 3.776, "c": 8.485}, "sites": [["Ti", "2a", 0.25, 0.25, 0.1127], ["O", "2b", 0.25, 0.75, 0.0529], ["Cl", "2b", 0.25, 0.75, 0.6856]], "relaxed_in": "MS2", "starting_structure": "a measured one from the Crystallography Open Database", "before_relaxation": {"space_group": "Pmmn", "origin_choice": 2, "cell": {"a": 3.361, "b": 3.786, "c": 8.045}, "sites": [["Ti", "2a", 0.25, 0.25, 0.1193], ["O", "2b", 0.25, 0.75, 0.0554], ["Cl", "2b", 0.25, 0.75, 0.668]]}}, "measured": ["Measured at an unlisted temperature: a = 3.361 Å, b = 3.786 Å and c = 8.045 Å (Zhurnal Neorganicheskoi Khimii 35, 1945, 1990; COD 1534961). The relaxed volume is 6.2% larger. In the measured cell, the relaxed fractional coordinates put every atom within 0.15 Å of its measured place."], "notes_on_the_results": {"notes": ["Relaxed TiOCl: space group Pmmn, 6 atoms in the primitive cell, 18.12 Å³ per atom, 3.03 g/cm³", "Neighbours: Ti has 4 O (2 at 1.96 and 2 at 2.20 Å, the nearest two 150° apart) and 2 Cl at 2.41 Å [TiO₄Cl₂ octahedron, uneven bonds, angles 80 to 101°]. O has 4 Ti (2 at 1.96 and 2 at 2.20 Å, the nearest two 150° apart). Cl has 2 Ti at 2.41 Å (90° apart). The shortest Ti–Ti distance is 3.18 Å.", "The strongest bonds, judged by their lengths, form layers, and the shortest contact between those is Cl–Cl at 4.05 Å.", "DFT ends in this structure both from the starting structure and from a learned potential's guess.", "Formation energy: −2.517 eV per atom, from hcp Ti (space group P6_3/mmc), O₂ molecules and Cl₂ molecules.", "Magnetism: antiferromagnetic, with no net moment. Spins are opposed in half of the Ti–Ti pairs at 3.18 Å and in all at 3.39 Å. The spins form alternating (110) layers, 2.5 Å apart. The pairs that O bridges at over 140° are Ti–O–Ti at 3.78 Å (150°), all opposed. The moments within atomic spheres, whose radii are about 0.4 of each atom's shortest bond and so grow with it, are Ti ±0.66 μB.", "This is the lowest state found from ten collinear starts. On the structure relaxed from parallel spins, rougher runs with fewer k-points give the states these energies in meV per Ti, by the share of Ti–Ti pairs that are opposed: this order (half at 3.17 Å, all at 3.46 Å, all at 3.77 Å and half at 7.04 Å), −10.0; half at 3.17 Å, all at 3.46 Å, none at 3.77 Å and half at 7.04 Å, −8.6; half at 3.17 Å, all at 3.46 Å, half at 3.77 Å and half at 7.04 Å, −8.4; 1/4 at 3.17 Å, half at 3.46 Å, half at 3.77 Å and 3/4 at 7.04 Å, −5.0; parallel, 0. With each relaxed and with the full k-points, this state lies 15.2 meV per Ti below parallel spins. The list leaves out further states, from −0.1 up.", "Band gap (MS2): 0.75 eV, indirect. The least direct gap is 0.86 eV. That is in the zone of the magnetic cell, which is twice as large as the crystal's primitive cell and folds its bands."]}, "run_times": {"this_calculation": ["VASP, MS2 single point, 36 runs: from 54 s (6 atoms, 144 k-points, light settings) to 9.2 min (12 atoms, 60 k-points, spin-polarised, light settings) on 4 vCPUs, summing to 2.5 h.", "VASP, MS2 single point, 3 runs (24 atoms, spin-polarised, light settings): from 9.1 min (24 k-points) to 14 min (32 k-points) on 16 vCPUs (AMD EPYC), summing to 33 min.", "The learned potential PET-OMat, finite-difference Hessian to precondition DFT's relaxation, 16 runs: from 7 s to 14 s (both of those: 6 atoms) on 4 vCPUs, summing to 2.5 min.", "VASP, MS2 relaxation, 5 runs (6 atoms): from 6.7 min (48 k-points, spin-polarised, 6 steps) to 7.5 min (80 k-points, spin-polarised, 6 steps) on 4 vCPUs, summing to 36 min.", "VASP, MS2 relaxation, 10 runs: from 3.4 min (6 atoms, 448 k-points, 5 steps) to 38 min (12 atoms, 100 k-points, spin-polarised, 9 steps) on 16 vCPUs, summing to 2.4 h.", "VASP, MS2 relaxation, unconverged (12 atoms, 90 k-points, spin-polarised, 26 steps): 1.8 h on 16 vCPUs (AMD EPYC).", "VASP, MS2 single point with band energies (12 atoms, 96 k-points, bands at 256 k-points, spin-polarised): 21 min on 16 vCPUs (AMD EPYC).", "Together these used 93 vCPU-hours."]}}